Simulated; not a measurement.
{"formula": "Li10Zn3Ge4O16", "space_group": "P1", "property": "refractive index and optical absorption", "method": {"name": "r²SCAN by independent particles, moved to HSE06's gap, without excitons, local fields, phonons or spin–orbit coupling", "program": "dft", "known_error": "In our tests on 54 crystals with direct gaps over 1.2 eV, it missed the refractive index measured below the gap by 3% on average, while Abbe numbers were about a quarter too high, and absorption near the edge was often only half the measured."}, "notes": ["The remaining notes are on the crystal's structure and ground state.", "The gap in r²SCAN is typically 20 to 30% too narrow, by our tests."], "caution": "The crystal's structure or ground state is in some doubt; see the notes after the results.", "values": {"refractive_index_at_long_wavelengths": 1.69, "electronic_permittivity": 2.85, "refractive_index_at_589_nm": 1.71, "refractive_index_at_589_nm_by_polarisation": {"at 20° from b": 1.7, "at 13° from c": 1.71, "at 24° from a": 1.72}, "birefringence_at_long_wavelengths": 0.017, "birefringence_at_589_nm": 0.018, "abbe_number": 48, "onset_of_direct_absorption_at_1_per_μm_eV": 5.29, "onset_above_band_gap_eV": 0.09, "onset_of_direct_absorption_at_10_per_μm_eV": 5.75, "direct_absorption_at_589_nm_per_μm": 0, "efficiency_of_an_ideal_solar_cell_0.5_μm_thick_by_direct_absorption_percent": 0.0}, "structure": {"cell": {"a": 5.175, "b": 6.303, "c": 10.817, "alpha": 89.91, "beta": 90.3, "gamma": 89.98}, "sites": [["Li", "1a", 0, 0, 0], ["Li", "1a", -0.0012, 0.2436, 0.7628], ["Li", "1a", 0.1171, 0.4976, 0.5044], ["Li", "1a", 0.1495, 0.2621, 0.2732], ["Li", "1a", 0.4311, 0.9709, 0.1756], ["Li", "1a", 0.4692, 0.5193, 0.1781], ["Li", "1a", 0.4881, 0.7448, 0.415], ["Li", "1a", 0.61, 0.7637, 0.9235], ["Li", "1a", 0.6209, 0.994, 0.6747], ["Li", "1a", 0.7703, 0.1904, 0.1513], ["Zn", "1a", -0.005, 0.5047, 1.0052], ["Zn", "1a", 0.122, 0.0043, 0.506], ["Zn", "1a", 0.619, 0.5011, 0.6723], ["Ge", "1a", 0.1223, 0.7473, 0.7522], ["Ge", "1a", 0.49, 0.2506, 0.9289], ["Ge", "1a", 0.6232, 0.2479, 0.4235], ["Ge", "1a", 0.9588, 0.7605, 0.2547], ["O", "1a", 0.0048, 0.7564, 0.9038], ["O", "1a", 0.0067, 0.5203, 0.6759], ["O", "1a", 0.009, 0.9757, 0.676], ["O", "1a", 0.0612, 0.9954, 0.1788], ["O", "1a", 0.0846, 0.5296, 0.1787], ["O", "1a", 0.0941, 0.75, 0.4043], ["O", "1a", 0.1476, 0.2554, 0.928], ["O", "1a", 0.4635, 0.7457, 0.7552], ["O", "1a", 0.5043, 0.473, 0.5024], ["O", "1a", 0.5084, 0.0228, 0.5034], ["O", "1a", 0.5179, 0.2487, 0.2693], ["O", "1a", 0.605, 0.2459, 0.7769], ["O", "1a", 0.6064, 0.4759, 0.0098], ["O", "1a", 0.6048, 0.0342, 0.0148], ["O", "1a", 0.6235, 0.7527, 0.2546], ["O", "1a", 0.9648, 0.2512, 0.4276]], "relaxed_in": "r²SCAN", "starting_structure": "a calculated one from the Materials Project"}, "ground_state": {"method": "r²SCAN", "program": "dft", "energy_above_hull_meV_per_atom": 14, "magnetic_order": "none"}, "notes_on_the_results": {"notes": ["Every transition is moved up by 1.25 eV, which makes the least direct gap 5.21 eV, as in HSE06. That is also its band gap.", "The transition across r²SCAN's least direct gap, at Γ, is weak: its Kane energy 2|p|²/m is 0.39 eV, as a mean over polarisations. The first transition at that point whose mean Kane energy is 1 eV or more lies 0.07 eV higher.", "Some polarisation reaches 1 per μm at 5.25 eV, and at 5.38 eV all of them do, a spread of 0.13 eV. The first polarisation lies at 18° from b and the last at 42° from c, 86° apart.", "The onsets share the error of HSE06's gap. In our tests on crystals other than halides to which it gave 4 to 6 eV, HSE06 missed 14 measured band gaps by 0.4 eV on average, nearly always too narrow, and 28 edges of absorption by as much, either way.", "The remaining notes are on the crystal's structure and ground state.", "Learned potentials relaxed some other structures of this formula and put them higher, and DFT didn't calculate them, so one may still be lower."]}, "run_times": {"this_property": ["HSE06 single point with band energies (33 atoms, 18 k-points, bands at 7 k-points): 55 s on 16 vCPUs (Intel Xeon).", "r²SCAN single point with independent-particle optics (33 atoms, 48 k-points, 24-point k-mesh for the optics, 193 bands, k·p interpolation between the k-points): 41 s on 16 vCPUs (Intel Xeon).", "r²SCAN single point with independent-particle optics (33 atoms, 48 k-points, 1 k-point for the optics, 52 empty bands): 33 s on 16 vCPUs (Intel Xeon).", "Together these used 34 vCPU-minutes."]}}